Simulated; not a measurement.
{"formula": "TiPdPtCu", "space_group": "F-43m", "property": "optical response and colour of a metal", "method": {"name": "r²SCAN", "program": "dft", "known_error": "In our tests on 21 metals, its reflectance near 633 nm missed the measured one by 4 percentage points in the median, but by 19 to 28 in copper, TiN and AuAl₂, and in an earlier test by 38 in VN."}, "notes": ["The spectrum is that of independent particles, without local fields or spin–orbit coupling. The free electrons' damping isn't calculated, but taken as 0.1 eV. The transitions between bands are smeared by 0.1 eV, and their lifetimes, which would smooth peaks and dips, are left out.", "A reflectance is a flat surface's at normal incidence, and the colour is that of its mirror reflection in daylight. They and ε are means over polarisations. The film is free-standing and has that mean ε, and the sunlight is AM1.5G. The sphere is far smaller than the wavelength, and a value for a range is a mean over photon energy. The dip is the lowest clear local minimum from 390 to 750 nm, and its place is only rough.", "r²SCAN puts the filled d bands of Cu too high, so any transitions from them begin too low, in a true metal by some tenths of an eV.", "The lowest plasmon is taken as the first energy at which ε₁ rises through zero with an ε₂ under 2, or under 5 if that zero is sharp."], "values": {"unscreened_plasma_energy_of_free_electrons_eV": 5.09, "lowest_plasmon_eV": null, "interband_onset_eV": null, "reflectance_percent": {"450 nm": 59, "550 nm": 49, "633 nm": 53, "650 nm": 52}, "permittivity_at_633_nm": {"ε1": 4.2, "ε2": 22}, "dip_in_reflectance": {"wavelength_nm": 410, "reflectance_percent": 48}, "interband_ε2": {"0.5 eV": 78, "0.75 eV": 61, "1 eV": 16, "1.25 eV": 14, "1.5 eV": 20, "2 eV": 21, "3 eV": 16, "5 eV": 9.1}, "colour_CIELAB": {"L*": 77, "a*": 2, "b*": -6, "C*": 7}, "sunlight_absorbed_by_an_opaque_piece_percent": 41, "daylight_through_a_10_nm_film_percent": 20, "absorption_of_a_small_sphere_in_water_um2_per_um3": {"400 to 700 nm": 11, "700 to 1350 nm": 6.4}, "mean_interband_ε2_from_800_to_2500_nm": 35}, "structure": {"cell": {"a": 6.118}, "sites": [["Ti", "4a", 0, 0, 0], ["Pd", "4c", 0.25, 0.25, 0.25], ["Pt", "4d", 0.75, 0.75, 0.75], ["Cu", "4b", 0.5, 0.5, 0.5]], "relaxed_in": "r²SCAN", "starting_structure": "a calculated one from the Alexandria database"}, "ground_state": {"method": "r²SCAN", "program": "dft", "energy_above_hull_meV_per_atom": 82, "magnetic_order": "none"}, "notes_on_the_results": {"notes": ["The mean ε₁ first rises through zero at 1.32 eV, but with an ε₂ of 17 that is too damped to count as a plasmon. The mean ε has no plasmon up to 24 eV.", "Up to 8 eV, the mean ε₂ of the transitions between bands has local peaks of 29 at 2.5 eV and 29 at 3.2 eV. It is already over 1 at 0.3 eV, the lowest energy that is looked at, so no onset is given.", "Between 0.5 and 5 eV, a small sphere of it in water absorbs with its most prominent peak at 2.94 eV, where its cross-section for each volume is 19 μm² per μm³ and ε is −0.53 + 16i. By 5 eV that cross-section has risen further, to 59. The sphere's plasmon needs ε₁ near −3.5 and a small ε₂.", "The remaining notes are on the crystal's structure and ground state.", "The crystal lies 82 meV per atom above another structure of this formula, one from OQMD in space group I-4m2."]}, "run_times": {"this_property": ["r²SCAN single point with independent-particle optics (4 atoms, 1,024 k-points, 68 bands, k·p interpolation between the k-points): 36 s on 4 vCPUs (Intel Xeon)."]}}